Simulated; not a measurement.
{"formula": "AgPdTi2F11", "space_group": "C2/m", "property": "band gap", "method": {"name": "HSE06, without phonons or spin–orbit coupling", "program": "dft", "known_error": "In our one test on a magnet of a 4d or 5d metal HSE06's gap was about 2 eV wider than the measured one, and in 44 magnetic insulators of 3d metals it missed by 0.7 eV on average."}, "notes": ["Whether the gap is direct is judged in the zone of the magnetic cell, which is twice as large as the crystal's primitive cell and folds its bands.", "Excitations within a partly filled d shell can absorb light far below this gap.", "The remaining notes are on the crystal's structure and ground state.", "r²SCAN can choose the wrong magnetic order, or give one to a crystal that really has none."], "structure": {"cell": {"a": 9.153, "b": 6.783, "c": 7.443, "beta": 116.29}, "sites": [["Ag", "2a", 0, 0, 0], ["Pd", "2c", 0, 0, 0.5], ["Ti", "4i", 0.493, 0, 0.7641], ["F", "2d", 0, 0.5, 0.5], ["F", "4g", 0, 0.3392, 0], ["F", "4i", 0.2651, 0, 0.6575], ["F", "4i", 0.288, 0, 0.1107], ["F", "8j", 0.0178, 0.2236, 0.3043]], "relaxed_in": "r²SCAN", "starting_structure": "a calculated one from the Open Quantum Materials Database"}, "values": {"band_gap_eV": 2.88, "gap_type": "indirect, but nearly direct", "least_direct_gap_eV": 2.89}, "ground_state": {"method": "r²SCAN", "program": "dft", "energy_above_hull_meV_per_atom": 31, "band_gap_eV": 1.25, "magnetic_order": "antiferromagnetic"}, "run_times": {"this_property": ["HSE06 single point with band energies (30 atoms, 20 k-points, bands at 10 k-points, spin-polarised): 2.3 min on 16 vCPUs (AMD EPYC)."]}}